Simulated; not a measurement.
{"formula": "ScTe5", "space_group": "Cmcm", "property": "electric field gradients and quadrupole couplings", "method": {"name": "r²SCAN+rVV10", "program": "dft", "known_error": "In our tests on 74 crystals, 83 quadrupole couplings of various elements lay typically 10% from the measured ones, and within 25% four times in five, though small ones can be far off."}, "notes": ["The gradients are for atoms at rest. Vzz is the tensor's principal value of largest size. A coupling is the size of eQVzz/h, for the isotope's tabulated quadrupole moment Q (Stone, IAEA, INDC(NDS)-0833, 2021). A site's number counts its element's sites in the structure's order.", "Spin–orbit coupling is left out, which can move the gradients at and beside Te. In our tests it moved some heavy elements' by next to nothing, and Bi's in Bi₂Se₃ by over half."], "caution": "Some of these results are doubtful; see the notes after them.", "values": {"sites": {"Sc": {"Vzz_1e21_V_per_m2": -0.8, "asymmetry": 0.97, "Vzz_axis": "along c", "isotope": "45Sc", "quadrupole_coupling_size_MHz": 4.24, "highest_NQR_line_MHz": 0.818}, "Te1": {"Vzz_1e21_V_per_m2": -41.6, "asymmetry": 0.94}, "Te2": {"Vzz_1e21_V_per_m2": -69.3, "asymmetry": 0.21}, "Te3": {"Vzz_1e21_V_per_m2": 59.0, "asymmetry": 0.6}}}, "structure": {"cell": {"a": 3.853, "b": 15.277, "c": 13.679}, "sites": [["Sc", "4c", 0, 0.1838, 0.25], ["Te", "4c", 0, 0.8321, 0.25], ["Te", "8f", 0, 0.29, 0.067], ["Te", "8f", 0, 0.4378, 0.6508]], "relaxed_in": "r²SCAN+rVV10", "starting_structure": "a calculated one from the Alexandria database"}, "ground_state": {"method": "r²SCAN+rVV10", "program": "dft", "energy_above_hull_meV_per_atom": 60, "magnetic_order": "none"}, "notes_on_the_results": {"notes": ["At Te1, Te2 and Te3, a coarser mesh of k-points may change the gradient by up to a quarter, or by 0.04 × 10²¹ V/m² where it is small.", "Where the asymmetry is near 1, Vzz's sign and axis say little."]}, "run_times": {"this_property": ["r²SCAN+rVV10 single point with electric field gradients, 2 runs (12 atoms): 21 s (240 k-points) and 39 s (640 k-points) on 16 vCPUs (AMD EPYC)."]}}